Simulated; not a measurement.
{"formula": "CuCd2GaSe4", "space_group": "I-42m", "property": "surface energy and band edges", "of": {"face": "(0 0 1)", "termination": "half a plane of Cd, with 2 Se at 1.64 Å beneath it as cut"}, "method": {"name": "r²SCAN+rVV10 on a slab, with HSE06 for the band edges that are marked so", "program": "dft", "known_error": "In our tests on ten faces, ionisation energies were on average 0.4 eV off in HSE06 and 0.8 in r²SCAN, and up to 1.1 and 1.7 too low (MgO), and seven faces' affinities 0.3 and 0.4 eV off on average, and up to 0.9 and 1.2; the surface energy is untested."}, "notes": ["The cut leaves half of one plane on each side, and a face that ends in a whole plane can have very different values.", "The cut breaks 11.9 Cd–Se (2.63 Å) bonds per nm², for the two new faces together.", "The slab is bare and stoichiometric. A learned potential (PET-OMat) chose its cut and starting positions, from which r²SCAN+rVV10 relaxed it, with its middle held. A reconstruction may have been missed.", "The remaining notes are on the crystal's structure and ground state.", "r²SCAN+rVV10 puts Cu's and Ag's filled d levels too high, so such a compound's gap is typically 0.6 to 1.1 eV too narrow, and can close."], "caution": "Some of these results are doubtful; see the notes after them.", "values": {"surface_energy_J_per_m2": 0.66, "ionisation_energy_eV": 4.86, "electron_affinity_eV": 4.3, "ionisation_energy_hse06_eV": 5.4, "electron_affinity_hse06_eV": 4.04, "gap_at_face_eV": 0.56, "tensile_surface_stress_averaged_over_directions_N_per_m": 0.2, "outer_atoms_move_out_from_slab_middle_A": {"Cd": -1.32}}, "structure": {"cell": {"a": 5.802, "c": 11.782}, "sites": [["Cu", "2a", 0, 0, 0], ["Cd", "4d", 0, 0.5, 0.25], ["Ga", "2b", 0, 0, 0.5], ["Se", "8i", 0.2499, 0.2499, 0.3895]], "relaxed_in": "r²SCAN+rVV10", "starting_structure": "a calculated one from the Materials Project", "slab": {"atoms": 32, "thickness_A": 23.6, "surface_cell": {"a": 5.8, "b": 5.8, "gamma": 90.0}}}, "ground_state": {"method": "r²SCAN+rVV10", "program": "dft", "energy_above_hull_meV_per_atom": 21, "magnetic_order": "none"}, "notes_on_the_results": {"notes": ["Relaxing moves Cd atoms by up to 1.3 Å, so the values are of a face that has rearranged, and may no longer end as it was cut."]}, "run_times": {"this_property": ["The learned potential PET-OMat, first guess at the structure, which DFT may not use (8 atoms): 14 s on 4 vCPUs (AMD EPYC).", "The learned potential PET-OMat, screening and relaxations of candidate slabs, 3 runs (at most 128 atoms): from 33 s (1 face) to 3.0 min (13 faces) on 16 vCPUs, summing to 4.5 min.", "r²SCAN+rVV10 single point, 8 runs (cell with vacuum): from 23 s (24 atoms, 16 k-points) to 2.2 min (64 atoms, 15 k-points) on 16 vCPUs (AMD EPYC), summing to 6.7 min.", "r²SCAN+rVV10 single point, 5 runs: from 27 s (24 atoms, 9 k-points, cell with vacuum) to 1.7 min (16 atoms, 105 k-points) on 4 vCPUs (AMD EPYC), summing to 4.2 min.", "r²SCAN+rVV10 relaxation in a fixed cell, 6 runs (cell with vacuum): from 31 s (32 atoms, 16 k-points, 3 steps) to 3.0 min (64 atoms, 8 k-points, 5 steps) on 16 vCPUs (AMD EPYC), summing to 7.8 min.", "r²SCAN+rVV10 single point with band energies, 3 runs (cell with vacuum): from 63 s (32 atoms, 25 k-points, bands at 28 k-points) to 4.3 min (64 atoms, 15 k-points, bands at 18 k-points) on 16 vCPUs (AMD EPYC), summing to 6.8 min.", "r²SCAN+rVV10 single point with band energies, 2 runs (8 atoms, bands at 1 k-point): 18 s (75 k-points) and 19 s (5×5×5 k-mesh) on 4 vCPUs (AMD EPYC).", "HSE06 single point (8 atoms, 75 k-points): 27 s on 16 vCPUs (AMD EPYC).", "HSE06 single point, 2 runs (24 atoms, 9 k-points, cell with vacuum): 6.0 to 16 min each on 16 vCPUs (AMD EPYC).", "HSE06 single point (48 atoms, 6 k-points, cell with vacuum): 4.1 h on 32 vCPUs (AMD EPYC).", "Together these used 145 vCPU-hours.", "These runs were for 3 cuts of its faces together."]}}